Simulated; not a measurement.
{"conductor": "Ir (fcc)", "space_group": "Fm-3m (225)", "shape": "a free-standing (100) film", "atoms_in_the_bare_cut's_repeat": "Ir6", "nominal_thickness_nm_at_r²SCAN's_lattice": 1.16, "series": ["The (100) films of Ir (fcc)", "Conductors' bare films of about 1.15 nm in thickness"], "about": "The ballistic conductance counts the channels that are open along the current, with the atoms at rest. It's the most that this perfect periodic structure could pass, with ideal contacts, and isn't a resistivity: a real line conducts far less once it's longer than a mean free path, and roughness can scatter its surface's states most.", "method": "Plane-wave PAW DFT in VASP, in r²SCAN, PBEsol, RPBE and PBEsol+SOC, at 450 eV, with the datasets Ir, about 15 Å of vacuum and no dipole correction. The structure is r²SCAN's, and in PBEsol and RPBE it's scaled evenly to that method's own bulk volume, without being relaxed again. PBEsol+SOC adds spin–orbit coupling to PBEsol's converged potential, without further self-consistency. The self-consistent run, which gives the work function, has a Gaussian smearing of 0.06 eV, and k-points that span 60 Å or more. In its fixed potential we took the bands and their slopes at 1193 k-points in r²SCAN, on a mesh that is 3 times as fine near the Fermi level. Our own script then continued each level linearly across its cell of that mesh, found the chemical potential at 300 K, and averaged the number of open channels over the electrons' energies. The bulk's values are calculated likewise, along the same direction. The nominal thickness is that of a layer that holds the conductor's atoms at the bulk's mean volume for an atom. The excess energy is at 0 K, over as much of the bulk crystal as its atoms make. 1 fΩ m² is 10⁻¹⁵ Ω m², and one quantum is 77.5 µS.", "structure_found_by": "It's a flat cut through the crystal. It keeps r²SCAN's bulk lattice along its plane, in the shortest repeat. PBEsol relaxed all its atoms, both as cut and from a shaken start with no symmetry. The shaken one ended no lower, to within 4 meV, so r²SCAN then relaxed the other. Longer repeats and other packings weren't searched, so it needn't be the lowest form, and a real film might reconstruct or break up. r²SCAN's relaxation has 0.1 eV of smearing, and k-points that span 40 Å or more. With those it also tried a start with parallel moments and one with mixed signs. No moment of 0.1 μB stayed that lowers the cell by 3 meV, so the final runs start with no spin.", "tests": "Our sums gave free electrons' exact conductance within 1% in one, two and three dimensions, but they can miscount at a node or a small gap, usually upwards, unless the mesh there is very fine. Several metals' bulk conductances are within about 1% of those that a second code, our DFT code, gave by another method, and CoSi's and CuAl2's within 3%. A finer mesh moved most tested bulks' by at most about 1%. In seven films, of Cu, Ru, Mo, NiAl, MoP, CoSi and NbAs, a cutoff of 600 eV, 5 Å more vacuum, denser k-points or a finer mesh for the bands moved r²SCAN's conductance by at most 1.1%, its excess energy by 0.4% and its work function by 0.03 eV (0.7%). ", "lab_check": "The conductance hasn't been checked against measurements. The work functions missed our check, on 24 clean faces of ten elements, in films of 1.5 nm or more, against Derry, Kern and Worth's recommended values (as arXiv:1902.07811 quotes them). On average r²SCAN's were 0.28 eV (5.9%) off, PBEsol's 0.20 eV (4.2%) and RPBE's 0.41 eV (8.7%), mostly too low, where our mark was 5%. Their changes between faces were 38 to 43% off, against a mark of 35%, though about 89% had the right sign.", "results": {"r²SCAN": {"ballistic_conductance_along": {"[011]": {"in_quanta_of_2e2_over_h_per_nm_of_width": 25.6, "per_area_of_the_cross_section_per_fOhm_m2": 1.72, "the_bulk's_per_fOhm_m2": 2.01, "over_the_bulk's": 0.857, "quanta_with_the_chemical_potential_shifted_by_eV": {"-0.2": 26.5, "-0.1": 25.8, "+0.1": 23.8, "+0.2": 23.7}, "conductivity_over_the_bulk's_if_all_states_had_one_lifetime": 0.702}, "[001]": {"in_quanta_of_2e2_over_h_per_nm_of_width": 26.3, "per_area_of_the_cross_section_per_fOhm_m2": 1.76, "the_bulk's_per_fOhm_m2": 2.02, "over_the_bulk's": 0.871, "quanta_with_the_chemical_potential_shifted_by_eV": {"-0.2": 27.2, "-0.1": 26.6, "+0.1": 24.4, "+0.2": 24.3}, "conductivity_over_the_bulk's_if_all_states_had_one_lifetime": 0.702}}, "density_of_states_at_the_chemical_potential_per_eV_and_atom_of_the_conductor": 0.963, "the_bulk's_density_of_states": 0.876, "work_function_eV": 5.65, "excess_energy_eV_per_atom": 0.479, "excess_energy_per_nominal_surface_J_m2": 3.1}, "PBEsol": {"lengths_scaled_by": 0.9951, "ballistic_conductance_along": {"[011]": {"in_quanta_of_2e2_over_h_per_nm_of_width": 25.7, "per_area_of_the_cross_section_per_fOhm_m2": 1.73, "the_bulk's_per_fOhm_m2": 2.04, "over_the_bulk's": 0.848, "quanta_with_the_chemical_potential_shifted_by_eV": {"-0.2": 26.5, "-0.1": 26.1, "+0.1": 23.7, "+0.2": 23.8}, "conductivity_over_the_bulk's_if_all_states_had_one_lifetime": 0.686}, "[001]": {"in_quanta_of_2e2_over_h_per_nm_of_width": 26.3, "per_area_of_the_cross_section_per_fOhm_m2": 1.78, "the_bulk's_per_fOhm_m2": 2.06, "over_the_bulk's": 0.862, "quanta_with_the_chemical_potential_shifted_by_eV": {"-0.2": 27.1, "-0.1": 26.9, "+0.1": 24.2, "+0.2": 24.4}, "conductivity_over_the_bulk's_if_all_states_had_one_lifetime": 0.686}}, "density_of_states_at_the_chemical_potential_per_eV_and_atom_of_the_conductor": 1.01, "the_bulk's_density_of_states": 0.895, "work_function_eV": 5.72, "excess_energy_eV_per_atom": 0.501, "excess_energy_per_nominal_surface_J_m2": 3.28}, "RPBE": {"lengths_scaled_by": 1.0091, "ballistic_conductance_along": {"[011]": {"in_quanta_of_2e2_over_h_per_nm_of_width": 25.5, "per_area_of_the_cross_section_per_fOhm_m2": 1.69, "the_bulk's_per_fOhm_m2": 1.99, "over_the_bulk's": 0.85, "quanta_with_the_chemical_potential_shifted_by_eV": {"-0.2": 26.3, "-0.1": 26.0, "+0.1": 23.5, "+0.2": 23.8}, "conductivity_over_the_bulk's_if_all_states_had_one_lifetime": 0.692}, "[001]": {"in_quanta_of_2e2_over_h_per_nm_of_width": 26.1, "per_area_of_the_cross_section_per_fOhm_m2": 1.74, "the_bulk's_per_fOhm_m2": 2.01, "over_the_bulk's": 0.864, "quanta_with_the_chemical_potential_shifted_by_eV": {"-0.2": 26.9, "-0.1": 26.8, "+0.1": 24.0, "+0.2": 24.6}, "conductivity_over_the_bulk's_if_all_states_had_one_lifetime": 0.692}}, "density_of_states_at_the_chemical_potential_per_eV_and_atom_of_the_conductor": 1.07, "the_bulk's_density_of_states": 0.967, "work_function_eV": 5.41, "excess_energy_eV_per_atom": 0.41, "excess_energy_per_nominal_surface_J_m2": 2.61}, "PBEsol+SOC": {"lengths_scaled_by": 0.9951, "ballistic_conductance_along": {"[011]": {"in_quanta_of_2e2_over_h_per_nm_of_width": 21.5, "per_area_of_the_cross_section_per_fOhm_m2": 1.45, "the_bulk's_per_fOhm_m2": 1.94, "over_the_bulk's": 0.746, "quanta_with_the_chemical_potential_shifted_by_eV": {"-0.2": 22.4, "-0.1": 21.8, "+0.1": 21.4, "+0.2": 21.5}, "conductivity_over_the_bulk's_if_all_states_had_one_lifetime": 0.569}, "[001]": {"in_quanta_of_2e2_over_h_per_nm_of_width": 22.6, "per_area_of_the_cross_section_per_fOhm_m2": 1.52, "the_bulk's_per_fOhm_m2": 1.95, "over_the_bulk's": 0.781, "quanta_with_the_chemical_potential_shifted_by_eV": {"-0.2": 23.2, "-0.1": 22.7, "+0.1": 22.5, "+0.2": 22.5}, "conductivity_over_the_bulk's_if_all_states_had_one_lifetime": 0.569}}, "density_of_states_at_the_chemical_potential_per_eV_and_atom_of_the_conductor": 0.976, "the_bulk's_density_of_states": 0.91}}, "agreement_on_the_conductance_per_area": {"[011]": {"range_across_methods_as_percent_of_their_mean": 17, "it_is": "below the bulk's in every method"}, "[001]": {"range_across_methods_as_percent_of_their_mean": 15, "it_is": "below the bulk's in every method"}}, "inside_the_film": {"about": "In r²SCAN. The shares of the conductance along [011] weigh each state by its projections on the atoms' spheres, which favour d orbitals.", "layers": 6, "spacings_of_the_top_layers_in_the_bulk_and_here_A": [[1.926, 1.818], [1.926, 1.942], [1.926, 1.93]], "percent_of_the_conductance_by_layer_from_the_top": [["Ir", 19.3], ["Ir", 15.3], ["Ir", 15.3], ["Ir", 15.3], ["Ir", 15.3], ["Ir", 19.3]]}, "structure_in_r²SCAN": {"repeat_A": [[2.724, 0.0, 0.0], [0.0, 2.724, 0.0]], "currents'_directions": {"[011]": [1.0, 0.0, 0.0], "[001]": [0.707, 0.707, 0.0]}, "atoms_A": [["Ir", 1.362, 1.362, 7.575], ["Ir", 0.0, 0.0, 9.393], ["Ir", 1.362, 1.362, 11.335], ["Ir", 0.0, 0.0, 13.265], ["Ir", 1.362, 1.362, 15.207], ["Ir", 0.0, 0.0, 17.025]]}, "run_times": ["r²SCAN relaxation of a bulk crystal, in VASP, 2 runs (1 atoms): 13 to 29 s each on 16 vCPUs (AMD EPYC).", "r²SCAN bands of a bulk crystal, in VASP (1 atoms): 200 s on 16 vCPUs (AMD EPYC).", "PBEsol relaxation of a bulk crystal, in VASP, 2 runs (1 atoms): 6 to 26 s each on 16 vCPUs (AMD EPYC).", "PBEsol bands of a bulk crystal, in VASP (1 atoms): 95 s on 16 vCPUs (AMD EPYC).", "RPBE relaxation of a bulk crystal, in VASP, 2 runs (1 atoms): 7 to 15 s each on 16 vCPUs (AMD EPYC).", "RPBE bands of a bulk crystal, in VASP (1 atoms): 379 s on 16 vCPUs (AMD EPYC).", "PBEsol bands with spin–orbit coupling of a bulk crystal, in VASP (1 atoms): 740 s on 16 vCPUs (AMD EPYC).", "PBEsol relaxation of a film, in VASP, 2 runs (6 atoms): 70 to 201 s each on 16 vCPUs (AMD EPYC, Intel Xeon).", "r²SCAN relaxation of a film, in VASP (6 atoms): 175 s on 16 vCPUs (AMD EPYC).", "r²SCAN single point of a film, in VASP, 2 runs (6 atoms): 217 to 346 s each on 16 vCPUs (AMD EPYC).", "r²SCAN bands of a film, in VASP (6 atoms): 1,332 s on 16 vCPUs (AMD EPYC).", "r²SCAN single point of a bulk crystal, in VASP (1 atoms): 42 s on 16 vCPUs (Intel Xeon).", "PBEsol bands of a film, in VASP (6 atoms): 615 s on 16 vCPUs (Intel Xeon).", "PBEsol single point of a bulk crystal, in VASP (1 atoms): 30 s on 16 vCPUs (Intel Xeon).", "RPBE bands of a film, in VASP (6 atoms): 696 s on 16 vCPUs (AMD EPYC).", "RPBE single point of a bulk crystal, in VASP (1 atoms): 15 s on 16 vCPUs (AMD EPYC).", "PBEsol bands with spin–orbit coupling of a film, in VASP (6 atoms): 2,746 s on 16 vCPUs (AMD EPYC)."]}